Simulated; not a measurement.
{"formula": "TiTcRhSn", "space_group": "F-43m", "property": "optical response and colour of a metal", "method": {"name": "r²SCAN", "program": "dft", "known_error": "In our tests on 21 metals, its reflectance near 633 nm missed the measured one by 4 percentage points in the median, but by 19 to 28 in copper, TiN and AuAl₂, and in an earlier test by 38 in VN."}, "notes": ["The spectrum is that of independent particles, without local fields or spin–orbit coupling. The free electrons' damping isn't calculated, but taken as 0.1 eV. The transitions between bands are smeared by 0.1 eV, and their lifetimes, which would smooth peaks and dips, are left out.", "A reflectance is a flat surface's at normal incidence, and the colour is that of its mirror reflection in daylight. They and ε are means over polarisations. The film is free-standing and has that mean ε, and the sunlight is AM1.5G. The sphere is far smaller than the wavelength, and a value for a range is a mean over photon energy."], "caution": "Some of these results are doubtful; see the notes after them.", "values": {"unscreened_plasma_energy_of_free_electrons_eV": null, "lowest_plasmon_eV": null, "interband_onset_eV": null, "reflectance_percent": {"450 nm": 58, "550 nm": 59, "633 nm": 56, "650 nm": 56}, "permittivity_at_633_nm": {"ε1": 24, "ε2": 30}, "interband_ε2": {"0.5 eV": 9.4, "0.75 eV": 8.5, "1 eV": 8.8, "1.25 eV": 13, "1.5 eV": 18, "2 eV": 30, "3 eV": 30, "5 eV": 9.0}, "colour_CIELAB": {"L*": 81, "a*": -1, "b*": 1, "C*": 1}, "sunlight_absorbed_by_an_opaque_piece_percent": 45, "daylight_through_a_10_nm_film_percent": 11, "absorption_of_a_small_sphere_in_water_um2_per_um3": {"400 to 700 nm": 6.5, "700 to 1350 nm": 1.3}, "mean_interband_ε2_from_800_to_2500_nm": 11}, "structure": {"cell": {"a": 6.291}, "sites": [["Ti", "4a", 0, 0, 0], ["Tc", "4c", 0.25, 0.25, 0.25], ["Rh", "4d", 0.75, 0.75, 0.75], ["Sn", "4b", 0.5, 0.5, 0.5]], "relaxed_in": "r²SCAN", "starting_structure": "a calculated one from the Open Quantum Materials Database"}, "ground_state": {"method": "r²SCAN", "program": "dft", "energy_above_hull_meV_per_atom": 0, "magnetic_order": "none"}, "notes_on_the_results": {"notes": ["In this method it is a semimetal, whose few free carriers depend on how the Fermi level is smeared. Their plasma energy comes out about 0.5 eV, which is too rough to count as a value, and the plasmon gets none either.", "Up to 8 eV, the mean ε₂ of the transitions between bands has a local peak of 37 at 2.2 eV. It is already over 1 at 0.3 eV, the lowest energy that is looked at, so no onset is given.", "The absorption of a small sphere of it in water has no strong, clear peak between 0.5 and 5 eV, but rises to 59 μm² per μm³ by 5 eV. The sphere's plasmon needs ε₁ near −3.5 and a small ε₂.", "The remaining notes are on the crystal's structure and ground state.", "The ground state's bands, in r²SCAN, touch or overlap only slightly, and that functional can close a real gap."]}, "run_times": {"this_property": ["r²SCAN single point with independent-particle optics (4 atoms, 1,024 k-points, 64 bands, k·p interpolation between the k-points): 46 s on 4 vCPUs (Intel Xeon)."]}}